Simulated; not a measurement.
{"formula": "KFe2Se3", "space_group": "Cmcm", "property": "magnetic ordering temperature, exchange couplings and magnons", "method": {"name": "r²SCAN linear response, with a classical Monte Carlo", "program": "The DFT code and UppASD 6.0.2", "known_error": "On insulators it came within a fifth of the measured ordering temperature for 10 of 16 in our first test, but within a quarter for only 3 of 11 in a second, where it gave 0.5 to 5 times the measured one."}, "notes": ["The spins are turned slightly, with all the electrons free to relax, and the energy is mapped on E = −Σ J e·e over pairs of unit vectors, so a positive J favours parallel spins.", "The response is on a k-mesh of 32 points, with 252 empty bands and a smearing of 0.05 eV.", "The Curie–Weiss temperature is much rougher than an ordering temperature, and can have the wrong sign where couplings compete.", "A coupling's neighbours are the number of such pairs that an atom of its first site has, on average.", "With the same couplings, quantum spins S would have mean-field and Curie–Weiss temperatures (S + 1)/S times as large as these classical ones.", "For Cr, Mn, Fe and Ni, r²SCAN's couplings are about 1.1 to 1.7 times too strong (judging by Alaei et al., arXiv:2504.15764). Classical spins order too low, which partly hides that in the temperature.", "The remaining notes are on the crystal's structure and ground state.", "r²SCAN can choose the wrong magnetic order, or give one to a crystal that really has none."], "caution": "Some of these results are doubtful; see the notes after them.", "structure": {"cell": {"a": 9.346, "b": 11.753, "c": 5.694}, "sites": [["K", "4c", 0, 0.1664, 0.25], ["Fe", "8e", 0.355, 0, 0], ["Se", "4c", 0, 0.6227, 0.25], ["Se", "8g", 0.2185, 0.8849, 0.25]], "relaxed_in": "r²SCAN", "starting_structure": "a calculated one from the Materials Project"}, "values": {"neel_temperature_K": null, "mean_field_temperature_K": 1750, "curie_weiss_temperature_K": -1260, "model_keeps_the_order": true, "magnon_bandwidth_meV": 271, "fastest_magnon_speed_km_per_s": 85, "mean_spins_with_what_they_induce_μB": {"Fe": 3.76}, "chief_couplings": [{"pair": "Fe–Fe", "distance_Å": 2.71, "neighbours": 1, "spins": "parallel", "J_meV": 74.0}, {"pair": "Fe–Fe", "distance_Å": 2.85, "neighbours": 2, "spins": "opposed", "J_meV": -158.3}, {"pair": "Fe–Fe", "distance_Å": 3.93, "neighbours": 2, "spins": "opposed", "J_meV": -31.5}, {"pair": "Fe–Fe", "distance_Å": 5.69, "neighbours": 2, "spins": "parallel", "J_meV": -6.4}, {"pair": "Fe–Fe", "distance_Å": 6.64, "neighbours": 1, "spins": "opposed", "J_meV": -5.1}, {"pair": "Fe–Fe", "distance_Å": 8.03, "neighbours": 4, "spins": "half opposed", "J_meV": -0.7}, {"pair": "Fe–Fe", "distance_Å": 8.03, "neighbours": 4, "spins": "half opposed", "J_meV": 0.1}]}, "measured": ["The measured magnetic order is antiferromagnetic, in a stripe pattern, at 5 K, by neutron diffraction, on a polycrystal (Caron et al., arXiv:1202.3676, 2012).", "The measured Néel temperature is about 250 K, by neutron diffraction, on a polycrystal (Caron et al., arXiv:1202.3676, 2012).", "A real order can be non-collinear, or repeat over a longer distance than any of the few arrangements that are calculated."], "ground_state": {"method": "r²SCAN", "program": "dft", "energy_above_hull_meV_per_atom": 0, "magnetic_order": "antiferromagnetic"}, "notes_on_the_results": {"notes": ["In this calculation it is an insulator.", "All of one atom's couplings add up to: Fe +452 meV. In such a sum each counts as positive where it favours this order. The model fades them out between 7 and 14 Å, and each sum is of the faded ones, though the chief couplings are given whole. In the model, parallel spins lie 388 meV per spin above this order, with the structure held.", "This order isn't quite stable in the model, but cooling it in UppASD finds nothing that is lower by a thousandth of its energy.", "In a classical Monte Carlo (UppASD) it orders at 201 K, against 1750 K in mean field. Its couplings of over a twentieth of the strongest join the spins only into chains. The Monte Carlo's figure then rests on what little holds the order together, and on the shape of the sample that was simulated, so it isn't given as a value. Whether and where the real crystal orders would also depend on quantum fluctuations and on the anisotropy, which is left out.", "The magnons are from linear spin-wave theory without anisotropy. The long waves' speed in the slowest direction couldn't be settled.", "The remaining notes are on the crystal's structure and ground state.", "Without a U, the gap in r²SCAN of a compound with moments on an open d shell can be several times too narrow."]}, "run_times": {"this_property": ["r²SCAN single point (24 atoms, 32 k-points, spin-polarised, light settings): 12 s on 16 vCPUs (AMD EPYC).", "r²SCAN single point with exchange couplings (24 atoms, 32 k-points, spin-polarised): 11 min on 16 vCPUs (AMD EPYC).", "UppASD, classical Heisenberg Monte Carlo temperature scan with the model's ground state and spin waves (8 spins and 596 couplings per cell, supercells of some thousands of spins): 47 s on 16 vCPUs (AMD EPYC).", "Together these used 3.3 vCPU-hours."]}}